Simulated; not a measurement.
{"formula": "Ag3OF", "space_group": "P2_1/c", "property": "electric field gradients and quadrupole couplings", "method": {"name": "r²SCAN", "program": "dft", "known_error": "In our tests on 74 crystals, 83 quadrupole couplings of various elements lay typically 10% from the measured ones, and within 25% four times in five, though small ones can be far off."}, "notes": ["The gradients are for atoms at rest. Vzz is the tensor's principal value of largest size. A coupling is the size of eQVzz/h, for the isotope's tabulated quadrupole moment Q (Stone, IAEA, INDC(NDS)-0833, 2021). A site's number counts its element's sites in the structure's order.", "The remaining notes are on the crystal's structure and ground state.", "r²SCAN puts Cu's and Ag's filled d levels too high, so such a compound's gap is typically 0.8 to 1.5 eV too narrow, and can close."], "caution": "Some of these results are doubtful; see the notes after them.", "structure": {"cell": {"a": 5.654, "b": 5.615, "c": 10.203, "beta": 112.08}, "sites": [["Ag", "4e", 0.041, 0.0086, 0.2608], ["Ag", "4e", 0.2001, 0.1555, 0.0107], ["Ag", "4e", 0.3229, 0.6722, 0.1404], ["O", "4e", 0.2563, 0.2117, 0.7279], ["F", "4e", 0.3824, 0.7513, 0.9375]], "relaxed_in": "r²SCAN", "starting_structure": "a calculated one from the Alexandria database"}, "values": {"sites": {"Ag1": {"Vzz_1e21_V_per_m2": 11.2, "asymmetry": 0.66}, "Ag2": {"Vzz_1e21_V_per_m2": 9.48, "asymmetry": 0.07}, "Ag3": {"Vzz_1e21_V_per_m2": 7.93, "asymmetry": 0.42}, "O": {"Vzz_1e21_V_per_m2": -4.43, "asymmetry": 0.34, "Vzz_axis": "at 89° to its shortest bond (to Ag)", "isotope": "17O", "quadrupole_coupling_size_MHz": 2.74, "highest_NQR_line_MHz": 0.804}, "F": {"Vzz_1e21_V_per_m2": -4.06, "asymmetry": 0.88}}}, "ground_state": {"method": "r²SCAN", "program": "dft", "energy_above_hull_meV_per_atom": 64, "magnetic_order": "none"}, "notes_on_the_results": {"notes": ["By Löwdin's projections, O's p orbital along the axis of Vzz holds 1.76 electrons, and the two across it 1.65 each on average. These counts move charge from anions to cations, so they compare only between sites with like neighbours, and to about 0.03 electron. In our tests an imbalance of under 0.2 electron followed the gradient poorly.", "Where the asymmetry is near 1, Vzz's sign and axis say little."]}, "run_times": {"this_property": ["r²SCAN single point with electric field gradients (20 atoms, 120 k-points): 22 s on 16 vCPUs (Intel Xeon).", "r²SCAN single point (20 atoms, 120 k-points): 9 s on 16 vCPUs (AMD EPYC).", "Together these used 8.3 vCPU-minutes."]}}